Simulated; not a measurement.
{"formula": "TlPrTe2", "space_group": "R-3m", "property": "dielectric response", "method": {"name": "r²SCAN perturbation theory for the field, and r²SCAN+rVV10 finite displacements for the vibrations, at 0 K", "program": "our DFT code", "known_error": "In our tests against measurements, in r²SCAN, electronic permittivities of main-group and closed-shell compounds were typically 4% too high (65 crystals), and static ones from 20 to 40 were 16% off (20, mostly measured at room temperature), but no tested crystal had 4f in the core without being an oxide."}, "notes": ["In our tests on crystals that have gaps under 1.5 eV and no Pb or Bi, the electronic permittivity was up to 40% off.", "The indices and the reflectance, at normal incidence, hold well below the gap and above the vibrations, and the polarisability is by Clausius and Mossotti's relation.", "Tensors have x along a and y in the plane of a and b, and a Born tensor is that of the atom at its site's listed position, with a row for each direction of the field.", "The listed frequencies are harmonic, at Γ and transverse, with each degenerate set given once. Stability away from Γ wasn't calculated.", "The values leave out spin–orbit coupling.", "The remaining notes are on the crystal's structure and ground state.", "Pr is calculated as trivalent, with its 4f electrons held in the core, so their moment and levels are left out. Its PAW file is pslibrary's, regenerated with an added f projector that was set by agreement with VASP.", "Without spin–orbit coupling, a narrow gap in r²SCAN+rVV10 of a compound of Sb, Te, Hg or Tl can be too wide as well as too narrow.", "With spin–orbit coupling a gap in r²SCAN+rVV10 is usually too narrow, so it needn't be nearer the real one than the gap without.", "The ground state's values with spin–orbit coupling are our DFT code's without it, plus the changes that VASP finds in r²SCAN, since our DFT code can't add it with our PAW files that hold 4f electrons in the core."], "caution": "The crystal's structure or ground state is in some doubt; see the notes after the results.", "structure": {"cell": {"a": 4.561, "c": 24.214}, "sites": [["Tl", "3a", 0, 0, 0], ["Pr", "3b", 0, 0, 0.5], ["Te", "6c", 0, 0, 0.2418]], "relaxed_in": "r²SCAN+rVV10", "starting_structure": "a calculated one from the Materials Project"}, "values": {"static_permittivity": 20.5, "electronic_permittivity": 9.08, "ionic_permittivity": 11.4, "refractive_index": 3.01, "principal_refractive_indices": [3.013, 3.014, 3.014], "birefringence": 0.0, "reflectance_below_the_gap": 0.252, "electronic_polarisability_Å3_per_formula_unit": 25.3, "static_permittivity_tensor": [[20.1, 0, 0], [0, 20.1, 0], [0, 0, 21.3]], "electronic_permittivity_tensor": [[9.08, 0, 0], [0, 9.08, 0], [0, 0, 9.08]], "born_charges_e": [{"site": "Tl", "mean": 2.24, "tensor": [[1.81, 0, 0], [0, 1.81, 0], [0, 0, 3.1]]}, {"site": "Pr", "mean": 3.88, "tensor": [[4.46, 0, 0], [0, 4.46, 0], [0, 0, 2.73]]}, {"site": "Te", "mean": -3.06, "tensor": [[-3.14, 0, 0], [0, -3.14, 0], [0, 0, -2.92]]}], "infrared_active_frequencies_cm-1": [45, 61, 104, 142], "permittivity_that_each_adds": [1.13, 3.4, 6.24, 0.67], "other_optical_frequencies_cm-1": [94, 113], "highest_polar_longitudinal_frequency_cm-1": 160}, "ground_state": {"method": "r²SCAN+rVV10", "program": "our DFT code", "energy_above_hull_meV_per_atom": 0, "magnetic_order_without_4f_moments": "none"}, "notes_on_the_results": {"notes": ["Of the 11.4 that the ions add to the mean permittivity, 6.24 comes from the vibration at 104 cm⁻¹ (kinetic energy 58% Pr and 41% Te), 3.40 from that at 61 cm⁻¹ (64% Tl and 33% Te) and 1.13 from that at 45 cm⁻¹ (65% Tl, 18% Pr and 17% Te). The polar vibrations' mean frequency, weighted by what each adds and taken over inverse squares, is 75 cm⁻¹.", "The lowest optical vibration's kinetic energy is 65% Tl, 18% Pr and 17% Te, and the highest one's 73% Pr and 25% Te.", "The structure's symmetry forbids piezoelectricity.", "The remaining notes are on the crystal's structure and ground state.", "The ground state's band edges weren't searched for again with spin–orbit coupling, so its gap with that may be too wide."]}, "run_times": {"this_property": ["Our DFT code, r²SCAN+rVV10 finite-difference Γ-point phonons with their ground state (4 atoms, 108 k-points): 60 s on 16 vCPUs (AMD EPYC).", "Our DFT code, r²SCAN DFPT permittivity and Born charges with their ground state (4 atoms, 108 k-points, 864-point k-mesh for the field's response in a reduced basis, 1,176-point k-mesh for the sum of the electric susceptibility): 2.7 min on 4 vCPUs (AMD EPYC).", "Together these used 27 vCPU-minutes."]}}